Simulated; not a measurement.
{"material": "amorphous Ga₀.₇Sc₀.₃O₁.₂₉N₀.₁₄ on Si", "family": "amorphous insulators on silicon, germanium and other cubic channels", "design": {"channel": "Si", "host": "Ga", "guest": "Sc", "share": 0.3, "nitrogen": 0.1}, "what": "one cell of amorphous Ga₀.₇Sc₀.₃O₁.₂₉N₀.₁₄", "formula": "Ga34Sc15N7O63", "method": "Quenched from the melt with the learned potential PET-MAD, which also gave the vibrations, and relaxed with its cell in r²SCAN (our DFT code). The gap with vibrations is from one snapshot, so its difference from the gap at rest is noisy. A gap is at Γ. It passes over one filled level for every 20 anions, and up to as many empty ones that are spread over fewer than ten atoms. The optical permittivity is from r²SCAN in VASP.", "check_against_measurements": {"summary": "This method failed its check, against internal photoemission from one group on 12 channels and photoemission from seven groups on silicon. Between channels, a change in the insulator's conduction edge over the channel's valence edge was 0.68 eV off (root mean square), where 0.5 was allowed and predicting no change gives 0.70. A change of insulator was 0.69 eV off for electrons, against 0.64, and 0.87 for holes, against 0.92. Without silica, both were about twice as far off as predicting no change. Against internal photoemission, the conduction edges of insulators other than silica lay 0.5 eV too low on silicon, on average, and 0.5 eV too high on germanium. Barriers for holes were 0.7 eV too high on average, and Al₂O₃'s and HfO₂'s on silicon 0.9 to 2.3 eV too high. Nine of the alloy channels weren't compared, SiGe among them. The channel's gap, which the barrier for electrons subtracts, is unchecked, as are the density, the permittivity and the bonds.", "properties": {}}, "caveats": ["By our own rule, a cell is partly crystallised if its cations' strongest Bragg peak is over half a perfect crystal's. Glassy ones have 0.15 to 0.4 of it, and some lie between.", "The hybrid's gaps of these glasses can miss those of real films by about 2 eV either way. Silica's is 9.9 eV against a measured 8.9 (Afanas'ev and Stesmans, 2000)."], "quench_ps": 14.4, "partly_crystallised": false, "density_g_cm3": 4.57, "optical_permittivity_zz": 3.884, "gap_ev": {"r2scan": 3.073, "hse06": 4.109, "dielectric_dependent_pbe0": 4.913, "dielectric_dependent_pbe0_with_vibrations": 4.71}, "cations": {"Ga": {"anions_around": 4.206, "median_bond_angstrom": 1.876}, "Sc": {"anions_around": 5.933, "median_bond_angstrom": 2.116}}, "largest_force_left_ev_angstrom": 0.036, "structure_from_learned_potential": {"lattice_angstrom": [[11.505, 0.0, 0.0], [0.0, 11.505, 0.0], [0.0, 0.0, 11.505]], "sites_fractional": [["O", 0.3488, 0.3743, 0.6532], ["O", 0.8789, 0.9036, 0.3685], ["N", 0.8392, 0.3069, 0.6547], ["O", 0.1229, 0.7598, 0.7832], ["O", 0.0311, 0.5808, 0.9688], ["O", 0.228, 0.0288, 0.601], ["O", 0.1792, 0.2125, 0.0144], ["Sc", 0.0369, 0.9114, 0.7768], ["Sc", 0.8031, 0.2984, 0.2318], ["O", 0.0073, 0.0496, 0.1956], ["O", 0.5963, 0.8103, 0.9869], ["N", 0.8385, 0.7063, 0.5541], ["O", 0.6037, 0.21, 0.739], ["N", 0.2603, 0.9556, 0.1221], ["Ga", 0.1854, 0.7811, 0.3681], ["O", 0.5572, 0.61, 0.3058], ["Ga", 0.4396, 0.5015, 0.97], ["Ga", 0.8855, 0.1472, 0.601], ["Sc", 0.0629, 0.5545, 0.5075], ["Sc", 0.6858, 0.5609, 0.1887], ["O", 0.2061, 0.6913, 0.2335], ["Sc", 0.2552, 0.5109, 0.2468], ["Sc", 0.3022, 0.7259, 0.8326], ["Ga", 0.3337, 0.2428, 0.9816], ["Ga", 0.5733, 0.9506, 0.3962], ["Sc", 0.5484, 0.4645, 0.4054], ["Ga", 0.8066, 0.3909, 0.5104], ["O", 0.0602, 0.7118, 0.4401], ["O", 0.6424, 0.8918, 0.2602], ["Ga", 0.2506, 0.4066, 0.7768], ["Ga", 0.2841, 0.7906, 0.1317], ["Ga", 0.6263, 0.2094, 0.399], ["O", 0.0096, 0.9029, 0.6011], ["O", 0.7055, 0.9993, 0.9116], ["Sc", 0.8763, 0.0697, 0.0763], ["Sc", 0.7712, 0.8106, 0.9657], ["Ga", 0.5445, 0.9499, 0.9085], ["O", 0.8682, 0.6396, 0.8266], ["O", 0.8005, 0.1192, 0.2371], ["N", 0.1594, 0.938, 0.3786], ["Ga", 0.3454, 0.6501, 0.5626], ["O", 0.7069, 0.5123, 0.4896], ["Ga", 0.7142, 0.33, 0.7568], ["N", 0.5037, 0.0173, 0.0623], ["O", 0.442, 0.6022, 0.8422], ["Ga", 0.1557, 0.0155, 0.2356], ["O", 0.4329, 0.1315, 0.6161], ["O", 0.0152, 0.5302, 0.682], ["O", 0.2428, 0.7205, 0.9956], ["Ga", 0.2853, 0.408, 0.4969], ["Ga", 0.0668, 0.2989, 0.1052], ["O", 0.968, 0.1021, 0.7348], ["Ga", 0.5419, 0.5712, 0.7177], ["Ga", 0.5358, 0.8079, 0.6345], ["O", 0.8115, 0.4408, 0.1151], ["O", 0.7688, 0.6601, 0.055], ["O", 0.8302, 0.8909, 0.1066], ["O", 0.2092, 0.549, 0.8399], ["Ga", 0.0934, 0.0057, 0.512], ["O", 0.586, 0.4211, 0.7231], ["O", 0.7776, 0.6812, 0.3003], ["Ga", 0.9886, 0.3737, 0.6831], ["Ga", 0.6047, 0.0773, 0.6439], ["O", 0.3604, 0.374, 0.8961], ["O", 0.6573, 0.4034, 0.2753], ["O", 0.3373, 0.5359, 0.0862], ["O", 0.4844, 0.5732, 0.5651], ["Ga", 0.2821, 0.9938, 0.9657], ["Ga", 0.573, 0.1577, 0.1083], ["O", 0.5801, 0.481, 0.0404], ["O", 0.6352, 0.7072, 0.7192], ["O", 0.2266, 0.5465, 0.5756], ["O", 0.7069, 0.2275, 0.0674], ["O", 0.2236, 0.2605, 0.4896], ["Sc", 0.8632, 0.5433, 0.9749], ["O", 0.9864, 0.2937, 0.2468], ["Ga", 0.4888, 0.2941, 0.6509], ["O", 0.542, 0.3075, 0.4957], ["Ga", 0.6938, 0.3751, 0.0162], ["O", 0.536, 0.9495, 0.7217], ["O", 0.1469, 0.4579, 0.3796], ["Sc", 0.3137, 0.1064, 0.469], ["O", 0.6351, 0.0694, 0.4823], ["O", 0.9734, 0.397, 0.5037], ["O", 0.111, 0.3148, 0.7708], ["Sc", 0.0584, 0.1581, 0.8816], ["O", 0.7757, 0.4021, 0.8838], ["Ga", 0.4733, 0.7359, 0.3501], ["O", 0.8546, 0.8541, 0.7935], ["O", 0.3616, 0.1194, 0.881], ["Ga", 0.7955, 0.8318, 0.2493], ["O", 0.9497, 0.0098, 0.9248], ["Ga", 0.7156, 0.6759, 0.4533], ["O", 0.3771, 0.8926, 0.8739], ["O", 0.7657, 0.0522, 0.6597], ["N", 0.9848, 0.1275, 0.4688], ["O", 0.3298, 0.7242, 0.4233], ["O", 0.3792, 0.7668, 0.6687], ["O", 0.2432, 0.1478, 0.2898], ["O", 0.4347, 0.7883, 0.1995], ["Ga", 0.9395, 0.8106, 0.4902], ["Ga", 0.8023, 0.7223, 0.7072], ["Ga", 0.5505, 0.8763, 0.1285], ["Ga", 0.9142, 0.0623, 0.3329], ["O", 0.9554, 0.2275, 0.0102], ["Ga", 0.0439, 0.6224, 0.8108], ["O", 0.4266, 0.2366, 0.107], ["N", 0.579, 0.7983, 0.4727], ["Sc", 0.3417, 0.0246, 0.7332], ["O", 0.7778, 0.2676, 0.4115], ["O", 0.4212, 0.9989, 0.3714], ["Sc", 0.0753, 0.2891, 0.3963], ["Sc", 0.3866, 0.0853, 0.2139], ["Ga", 0.8241, 0.0167, 0.8062], ["O", 0.5539, 0.1539, 0.2703], ["O", 0.1708, 0.0098, 0.8442], ["Ga", 0.1874, 0.559, 0.0106], ["O", 0.1442, 0.4388, 0.1211], ["O", 0.3734, 0.4544, 0.3707]]}, "structure_after_r2scan": {"lattice_angstrom": [[11.414, 0.162, -0.004], [0.162, 11.553, -0.282], [-0.004, -0.282, 11.446]], "sites_fractional": [["O", 0.3507, 0.3858, 0.6539], ["O", 0.8762, 0.9009, 0.3671], ["N", 0.8418, 0.3069, 0.6517], ["O", 0.1229, 0.7566, 0.7838], ["O", 0.0288, 0.5927, 0.9743], ["O", 0.23, 0.0318, 0.5998], ["O", 0.1792, 0.2163, 0.0135], ["Sc", 0.0398, 0.9104, 0.7743], ["Sc", 0.8028, 0.2968, 0.23], ["O", 0.0043, 0.0434, 0.1963], ["O", 0.5987, 0.8109, 0.9826], ["N", 0.8433, 0.7033, 0.5509], ["O", 0.6046, 0.2169, 0.7423], ["N", 0.2633, 0.9581, 0.1229], ["Ga", 0.1804, 0.776, 0.3629], ["O", 0.555, 0.6064, 0.309], ["Ga", 0.4401, 0.5003, 0.9654], ["Ga", 0.8868, 0.1455, 0.6038], ["Sc", 0.0565, 0.5558, 0.5069], ["Sc", 0.6824, 0.5585, 0.1875], ["O", 0.2063, 0.6895, 0.2238], ["Sc", 0.2543, 0.51, 0.2469], ["Sc", 0.3035, 0.7265, 0.8328], ["Ga", 0.3341, 0.246, 0.9826], ["Ga", 0.5732, 0.9493, 0.3974], ["Sc", 0.549, 0.4622, 0.4046], ["Ga", 0.8084, 0.3896, 0.5106], ["O", 0.0574, 0.7066, 0.4312], ["O", 0.6444, 0.8921, 0.2586], ["Ga", 0.2487, 0.4027, 0.7787], ["Ga", 0.2865, 0.7933, 0.1323], ["Ga", 0.6283, 0.2046, 0.4024], ["O", 0.0163, 0.9004, 0.5969], ["O", 0.7083, 0.9972, 0.9153], ["Sc", 0.8746, 0.0611, 0.0756], ["Sc", 0.7739, 0.7996, 0.9594], ["Ga", 0.5466, 0.9506, 0.9105], ["O", 0.8582, 0.6463, 0.8363], ["O", 0.7967, 0.1174, 0.2364], ["N", 0.1588, 0.9322, 0.3735], ["Ga", 0.3428, 0.6545, 0.5593], ["O", 0.7085, 0.5131, 0.4888], ["Ga", 0.7168, 0.3324, 0.7544], ["N", 0.5027, 0.0186, 0.0661], ["O", 0.4418, 0.602, 0.8424], ["Ga", 0.1542, 0.0133, 0.2378], ["O", 0.4328, 0.1349, 0.6224], ["O", 0.0115, 0.5311, 0.6853], ["O", 0.2465, 0.7207, 0.9951], ["Ga", 0.2847, 0.4143, 0.497], ["Ga", 0.0632, 0.3033, 0.1056], ["O", 0.9684, 0.1002, 0.7364], ["Ga", 0.5429, 0.5758, 0.7151], ["Ga", 0.5343, 0.8097, 0.6339], ["O", 0.8142, 0.4387, 0.1143], ["O", 0.763, 0.6587, 0.0596], ["O", 0.835, 0.883, 0.1032], ["O", 0.2071, 0.5465, 0.8438], ["Ga", 0.0953, 0.003, 0.5097], ["O", 0.5912, 0.4272, 0.7191], ["O", 0.776, 0.6793, 0.2983], ["Ga", 0.9906, 0.3743, 0.6802], ["Ga", 0.6035, 0.0797, 0.6477], ["O", 0.3644, 0.3685, 0.8924], ["O", 0.6579, 0.4036, 0.2701], ["O", 0.3363, 0.5315, 0.0848], ["O", 0.4837, 0.5757, 0.5632], ["Ga", 0.2858, 0.9952, 0.9677], ["Ga", 0.5706, 0.1605, 0.1122], ["O", 0.5812, 0.477, 0.036], ["O", 0.6352, 0.7099, 0.7164], ["O", 0.2227, 0.5567, 0.5736], ["O", 0.7042, 0.2253, 0.0668], ["O", 0.225, 0.2682, 0.4993], ["Sc", 0.8633, 0.5424, 0.9787], ["O", 0.9863, 0.2955, 0.2476], ["Ga", 0.4897, 0.3003, 0.6531], ["O", 0.5402, 0.3087, 0.4971], ["Ga", 0.6993, 0.3695, 0.0143], ["O", 0.5364, 0.9537, 0.7233], ["O", 0.1464, 0.4544, 0.3781], ["Sc", 0.3163, 0.1143, 0.4795], ["O", 0.6368, 0.069, 0.4842], ["O", 0.9755, 0.3955, 0.5033], ["O", 0.1102, 0.314, 0.7715], ["Sc", 0.0569, 0.157, 0.8832], ["O", 0.7825, 0.3996, 0.8844], ["Ga", 0.4716, 0.737, 0.349], ["O", 0.8595, 0.8536, 0.7869], ["O", 0.3664, 0.1161, 0.885], ["Ga", 0.797, 0.8247, 0.2434], ["O", 0.9539, 0.0076, 0.9223], ["Ga", 0.7159, 0.6741, 0.4515], ["O", 0.3805, 0.8897, 0.8748], ["O", 0.766, 0.0539, 0.6627], ["N", 0.9854, 0.1253, 0.469], ["O", 0.3272, 0.7202, 0.4186], ["O", 0.3769, 0.7733, 0.668], ["O", 0.2301, 0.1514, 0.2984], ["O", 0.4382, 0.7879, 0.1984], ["Ga", 0.9375, 0.8102, 0.4874], ["Ga", 0.8043, 0.7193, 0.7053], ["Ga", 0.5501, 0.8772, 0.1276], ["Ga", 0.9102, 0.0577, 0.3336], ["O", 0.9517, 0.2231, 0.0156], ["Ga", 0.0461, 0.6234, 0.8161], ["O", 0.4207, 0.2397, 0.1133], ["N", 0.5771, 0.8008, 0.4718], ["Sc", 0.3425, 0.0207, 0.7351], ["O", 0.776, 0.2673, 0.4087], ["O", 0.4215, 0.0062, 0.3714], ["Sc", 0.0824, 0.2823, 0.3926], ["Sc", 0.3825, 0.0924, 0.2178], ["Ga", 0.8238, 0.0144, 0.807], ["O", 0.5493, 0.1588, 0.2729], ["O", 0.1755, 0.0088, 0.8425], ["Ga", 0.1858, 0.5643, 0.0153], ["O", 0.1385, 0.4432, 0.1199], ["O", 0.373, 0.452, 0.3698]]}, "run_times": ["r²SCAN and HSE06 on the channel's crystal in our DFT code (8 atoms): 26 s on 16 vCPUs (Intel Xeon).", "melt, quench and vibrations of the glass with PET-MAD, 6 runs (119 atoms): 2,604 to 2,888 s each on 4 vCPUs (AMD EPYC).", "r²SCAN relaxation of the glass in our DFT code, 6 runs (119 atoms): 227 to 955 s each on 16 vCPUs (AMD EPYC, Intel Xeon).", "levels of the glass in our DFT code, once with HSE06 and twice with dielectric-dependent PBE0, 6 runs (119 atoms): 336 to 1,006 s each on 16 vCPUs (AMD EPYC, Intel Xeon).", "melt and quench of the insulator on the channel with PET-MAD, 10 runs (232 atoms): 1,165 to 1,618 s each on 16 vCPUs (AMD EPYC).", "r²SCAN relaxation of the stack in our DFT code, 10 runs (232 atoms): 124 to 445 s each on 16 vCPUs (AMD EPYC, Intel Xeon)."]}